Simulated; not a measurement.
{"material": "amorphous MgZnO₂ on 4H-SiC", "family": "amorphous insulators on GaN and silicon carbide", "design": {"channel": "4H-SiC", "host": "Mg", "guest": "Zn", "share": 0.5, "nitrogen": 0}, "what": "one cell of amorphous MgZnO₂", "formula": "Mg34Zn34O68", "method": "Quenched from the melt with the learned potential PET-MAD, which also gave the vibrations, and relaxed with its cell in r²SCAN (our DFT code). The gap with vibrations is from one snapshot, so its difference from the gap at rest is noisy. A gap is at Γ. It passes over one filled level for every 20 anions, and up to as many empty ones that are spread over fewer than ten atoms. The optical permittivity is from r²SCAN in VASP.", "check_against_measurements": {"summary": "Barriers for holes were compared with 18 photoemission values from three groups, mostly of simple oxides on GaN. A change of insulator within one group's values was 0.63 eV off, against 1.03 eV for predicting no change, but among the metal oxides alone it was hardly better than predicting no change. Barriers for electrons failed the same check (1.6 eV off, no better than no change), and oxynitrides, the interface's own dipole and the other properties are unchecked.", "properties": {"barrier for holes": {"bar": "missed, with an error in a change of 0.63 eV, where 0.5 was allowed and predicting no change gives 1.03", "least_change_taken_as_resolved": "0.65 eV"}}, "failed": {"barrier for electrons": "an error in a change of 1.63 eV, against a bar of 0.50 and 1.60 for predicting no change"}}, "known_limit": "Against 12 measured cases on GaN and SiC, ten of this method's conduction edges were within about 0.8 eV, as often high as low. MgO's was about 3 eV too low, and that of an oxide of Al and Ti 1.5 eV too high. So a change in the barrier for electrons between insulators was no better than predicting none.", "caveats": ["By our own rule, a cell is partly crystallised if its cations' strongest Bragg peak is over half a perfect crystal's. Glassy ones have 0.15 to 0.4 of it, and some lie between.", "The hybrid's gaps of these glasses can miss those of real films by about 2 eV either way. Silica's is 9.9 eV against a measured 8.9 (Afanas'ev and Stesmans, 2000), and MgO's barriers on GaN are 2.3 eV for holes and 0.1 for electrons, against a measured 1.2 and 2.8 (Supardan and colleagues, 2019)."], "quench_ps": 14.1, "partly_crystallised": false, "density_g_cm3": 4.212, "optical_permittivity_zz": 3.492, "gap_ev": {"r2scan": 2.086, "hse06": 3.211, "dielectric_dependent_pbe0": 4.282, "dielectric_dependent_pbe0_with_vibrations": 4.079}, "cations": {"Mg": {"anions_around": 4.559, "median_bond_angstrom": 2.013}, "Zn": {"anions_around": 3.941, "median_bond_angstrom": 1.988}}, "largest_force_left_ev_angstrom": 0.05, "structure_from_learned_potential": {"lattice_angstrom": [[11.886, 0.0, 0.0], [0.0, 11.886, 0.0], [0.0, 0.0, 11.886]], "sites_fractional": [["Mg", 0.1857, 0.8902, 0.1928], ["O", 0.1893, 0.6201, 0.951], ["O", 0.9334, 0.6853, 0.3039], ["Mg", 0.8754, 0.4655, 0.1247], ["O", 0.217, 0.6793, 0.7066], ["O", 0.3098, 0.8818, 0.3051], ["O", 0.4321, 0.6645, 0.8614], ["O", 0.6289, 0.3602, 0.5829], ["Mg", 0.5256, 0.4354, 0.6917], ["Mg", 0.1634, 0.6038, 0.5636], ["O", 0.68, 0.9378, 0.0446], ["O", 0.6907, 0.2533, 0.229], ["O", 0.8224, 0.9483, 0.865], ["O", 0.1266, 0.4403, 0.5891], ["Mg", 0.066, 0.7331, 0.0354], ["O", 0.6618, 0.7378, 0.2413], ["O", 0.9906, 0.6101, 0.5618], ["Mg", 0.8422, 0.954, 0.0323], ["Zn", 0.3721, 0.1689, 0.0404], ["O", 0.3379, 0.1667, 0.8839], ["O", 0.5137, 0.0585, 0.6048], ["O", 0.034, 0.4608, 0.3445], ["Mg", 0.0621, 0.5939, 0.2408], ["Mg", 0.1997, 0.2791, 0.8763], ["Zn", 0.0555, 0.3824, 0.7238], ["Mg", 0.2645, 0.8331, 0.6524], ["Mg", 0.2948, 0.5767, 0.8241], ["Mg", 0.1991, 0.4397, 0.355], ["O", 0.1359, 0.8595, 0.9442], ["Zn", 0.1133, 0.7413, 0.8139], ["Mg", 0.7876, 0.2526, 0.3649], ["O", 0.1679, 0.2551, 0.7142], ["Mg", 0.5413, 0.1718, 0.2283], ["O", 0.2039, 0.4894, 0.1894], ["Zn", 0.0486, 0.9715, 0.8728], ["O", 0.6045, 0.8372, 0.7586], ["Zn", 0.8846, 0.8353, 0.7718], ["Zn", 0.4445, 0.8172, 0.7992], ["O", 0.8661, 0.3268, 0.4995], ["Mg", 0.68, 0.8581, 0.901], ["Zn", 0.3208, 0.23, 0.3481], ["O", 0.0097, 0.0854, 0.559], ["Mg", 0.8626, 0.1603, 0.5461], ["Mg", 0.9452, 0.0546, 0.235], ["Zn", 0.6591, 0.8994, 0.2003], ["Zn", 0.7959, 0.959, 0.4145], ["Zn", 0.0594, 0.5188, 0.947], ["O", 0.1623, 0.2623, 0.2811], ["O", 0.2374, 0.5992, 0.4096], ["O", 0.7962, 0.4958, 0.9829], ["Zn", 0.4493, 0.652, 0.6241], ["Zn", 0.3955, 0.5297, 0.4367], ["Mg", 0.8247, 0.1134, 0.8277], ["O", 0.1024, 0.016, 0.2661], ["O", 0.1665, 0.8608, 0.5269], ["O", 0.2937, 0.4114, 0.8242], ["O", 0.8037, 0.718, 0.7032], ["Zn", 0.0671, 0.1406, 0.6954], ["O", 0.4203, 0.2729, 0.6404], ["O", 0.7761, 0.1834, 0.6876], ["Zn", 0.4273, 0.0581, 0.7833], ["Mg", 0.8575, 0.6565, 0.975], ["Zn", 0.8873, 0.7986, 0.2078], ["O", 0.3654, 0.1651, 0.2039], ["Zn", 0.7998, 0.2209, 0.1093], ["O", 0.1655, 0.2262, 0.0374], ["O", 0.7875, 0.472, 0.2605], ["Zn", 0.6534, 0.6745, 0.7723], ["O", 0.3273, 0.3683, 0.4373], ["Zn", 0.4441, 0.7338, 0.0068], ["Mg", 0.2561, 0.6124, 0.0999], ["Zn", 0.0903, 0.1358, 0.4068], ["O", 0.9117, 0.0932, 0.0803], ["Zn", 0.4097, 0.2981, 0.8136], ["Zn", 0.8504, 0.3837, 0.8802], ["O", 0.0365, 0.3678, 0.8927], ["O", 0.8872, 0.4351, 0.7265], ["O", 0.9108, 0.8033, 0.051], ["Mg", 0.0269, 0.9217, 0.5753], ["O", 0.7253, 0.6517, 0.459], ["O", 0.5382, 0.1709, 0.0573], ["O", 0.3894, 0.6913, 0.1477], ["O", 0.0348, 0.8783, 0.7339], ["O", 0.7419, 0.1083, 0.4456], ["O", 0.8906, 0.8615, 0.5054], ["O", 0.5977, 0.5815, 0.6574], ["O", 0.4549, 0.892, 0.9631], ["Zn", 0.6352, 0.4154, 0.2449], ["O", 0.5678, 0.3364, 0.8159], ["Mg", 0.4975, 0.3312, 0.4783], ["Mg", 0.1955, 0.1261, 0.175], ["Mg", 0.65, 0.5147, 0.5082], ["Mg", 0.6029, 0.1913, 0.6895], ["O", 0.5787, 0.0937, 0.8353], ["Mg", 0.9817, 0.4492, 0.4981], ["O", 0.5529, 0.0044, 0.2682], ["O", 0.2763, 0.9953, 0.0963], ["O", 0.4607, 0.6724, 0.3735], ["O", 0.9394, 0.1793, 0.3411], ["Mg", 0.3881, 0.1426, 0.5446], ["Mg", 0.2769, 0.3699, 0.6228], ["O", 0.3878, 0.5071, 0.611], ["Mg", 0.5853, 0.0543, 0.4369], ["O", 0.9427, 0.3189, 0.1216], ["O", 0.3192, 0.9359, 0.7781], ["O", 0.4216, 0.803, 0.6155], ["Mg", 0.9158, 0.5985, 0.7086], ["O", 0.8251, 0.9393, 0.2544], ["O", 0.155, 0.729, 0.1795], ["O", 0.2507, 0.1133, 0.4574], ["Mg", 0.9971, 0.217, 0.9952], ["Zn", 0.1702, 0.3533, 0.1285], ["Zn", 0.9444, 0.7155, 0.4579], ["O", 0.6464, 0.8851, 0.4845], ["Mg", 0.5517, 0.9021, 0.62], ["O", 0.7882, 0.2397, 0.9383], ["O", 0.6941, 0.6937, 0.9315], ["Zn", 0.7808, 0.3459, 0.6395], ["O", 0.4873, 0.1858, 0.4044], ["Zn", 0.7732, 0.6222, 0.304], ["Zn", 0.5238, 0.6291, 0.2225], ["Zn", 0.6189, 0.239, 0.9321], ["Zn", 0.2361, 0.9552, 0.4241], ["Mg", 0.2888, 0.9323, 0.9457], ["Zn", 0.999, 0.3186, 0.2768], ["O", 0.5529, 0.4564, 0.3846], ["Zn", 0.5943, 0.7558, 0.3987], ["Zn", 0.6478, 0.5583, 0.0099], ["Mg", 0.5556, 0.0234, 0.988], ["O", 0.976, 0.6535, 0.8549], ["O", 0.9857, 0.583, 0.0848], ["O", 0.563, 0.5051, 0.1273], ["Zn", 0.3988, 0.9856, 0.2177], ["Zn", 0.7549, 0.775, 0.5626], ["O", 0.9995, 0.1194, 0.8463], ["Mg", 0.3108, 0.718, 0.3117]]}, "structure_after_r2scan": {"lattice_angstrom": [[11.966, -0.221, -0.027], [-0.221, 11.612, 0.12], [-0.027, 0.12, 11.744]], "sites_fractional": [["Mg", 0.1871, 0.8919, 0.1612], ["O", 0.1695, 0.6459, 0.9388], ["O", 0.9484, 0.6918, 0.312], ["Mg", 0.8715, 0.4584, 0.1298], ["O", 0.2099, 0.6805, 0.7006], ["O", 0.3014, 0.8712, 0.2934], ["O", 0.4215, 0.6836, 0.8356], ["O", 0.617, 0.3379, 0.6154], ["Mg", 0.5072, 0.4175, 0.7224], ["Mg", 0.1625, 0.5959, 0.5647], ["O", 0.6722, 0.9366, 0.0255], ["O", 0.6871, 0.2496, 0.219], ["O", 0.8389, 0.9395, 0.8671], ["O", 0.1242, 0.4243, 0.5782], ["Mg", 0.0561, 0.7388, 0.0438], ["O", 0.6711, 0.7328, 0.2157], ["O", 0.9916, 0.6115, 0.5551], ["Mg", 0.8358, 0.9449, 0.0441], ["Zn", 0.3783, 0.1658, 0.0417], ["O", 0.3615, 0.2422, 0.9006], ["O", 0.5319, 0.0358, 0.5722], ["O", 0.0283, 0.4596, 0.3435], ["Mg", 0.0705, 0.593, 0.2399], ["Mg", 0.2143, 0.3107, 0.9045], ["Zn", 0.056, 0.3829, 0.7255], ["Mg", 0.2541, 0.8387, 0.6389], ["Mg", 0.2872, 0.5791, 0.8304], ["Mg", 0.195, 0.4375, 0.3722], ["O", 0.1311, 0.8907, 0.9868], ["Zn", 0.1058, 0.735, 0.8079], ["Mg", 0.7923, 0.2666, 0.3491], ["O", 0.1825, 0.2747, 0.7431], ["Mg", 0.5356, 0.1787, 0.2173], ["O", 0.2196, 0.4974, 0.2097], ["Zn", 0.0287, 0.9706, 0.8927], ["O", 0.6023, 0.8458, 0.7502], ["Zn", 0.8898, 0.8168, 0.7749], ["Zn", 0.4389, 0.8588, 0.7805], ["O", 0.8527, 0.3325, 0.4965], ["Mg", 0.6899, 0.8488, 0.8892], ["Zn", 0.3281, 0.232, 0.3548], ["O", 0.0235, 0.1055, 0.5733], ["Mg", 0.8712, 0.1597, 0.529], ["Mg", 0.9497, 0.0497, 0.2356], ["Zn", 0.6524, 0.8999, 0.1861], ["Zn", 0.7924, 0.957, 0.4029], ["Zn", 0.0493, 0.5253, 0.9512], ["O", 0.1661, 0.2631, 0.3073], ["O", 0.2482, 0.5987, 0.4219], ["O", 0.7971, 0.4863, 0.9858], ["Zn", 0.4185, 0.6394, 0.6589], ["Zn", 0.4092, 0.5206, 0.4072], ["Mg", 0.8357, 0.1101, 0.8281], ["O", 0.1069, 0.0073, 0.2531], ["O", 0.1378, 0.851, 0.513], ["O", 0.2917, 0.4598, 0.973], ["O", 0.7941, 0.7129, 0.6931], ["Zn", 0.0837, 0.1515, 0.7151], ["O", 0.4051, 0.2379, 0.6335], ["O", 0.7873, 0.1615, 0.6782], ["Zn", 0.3977, 0.1425, 0.7759], ["Mg", 0.8448, 0.6511, 0.9731], ["Zn", 0.844, 0.7683, 0.212], ["O", 0.3622, 0.242, 0.1889], ["Zn", 0.7924, 0.21, 0.1], ["O", 0.1643, 0.2357, 0.0519], ["O", 0.7887, 0.4474, 0.2708], ["Zn", 0.6371, 0.6759, 0.7551], ["O", 0.335, 0.3735, 0.4524], ["Zn", 0.4394, 0.7437, 0.9815], ["Mg", 0.2551, 0.6008, 0.0798], ["Zn", 0.0978, 0.1536, 0.4254], ["O", 0.9108, 0.0895, 0.0776], ["Zn", 0.4384, 0.404, 0.9825], ["Zn", 0.8564, 0.3796, 0.8818], ["O", 0.0371, 0.3756, 0.894], ["O", 0.8889, 0.4275, 0.722], ["O", 0.8966, 0.7905, 0.0559], ["Mg", 0.0238, 0.9384, 0.5892], ["O", 0.7319, 0.6254, 0.4589], ["O", 0.5413, 0.1633, 0.05], ["O", 0.3921, 0.6904, 0.1223], ["O", 0.0422, 0.8809, 0.746], ["O", 0.7417, 0.1093, 0.434], ["O", 0.8987, 0.875, 0.5013], ["O", 0.5692, 0.5698, 0.6515], ["O", 0.4362, 0.9061, 0.9465], ["Zn", 0.6296, 0.4141, 0.2437], ["O", 0.5635, 0.4035, 0.8797], ["Mg", 0.4958, 0.3089, 0.4924], ["Mg", 0.2004, 0.1366, 0.183], ["Mg", 0.6445, 0.497, 0.5244], ["Mg", 0.621, 0.1464, 0.6636], ["O", 0.5621, 0.1194, 0.8169], ["Mg", 0.979, 0.4445, 0.5001], ["O", 0.5512, 0.003, 0.2547], ["O", 0.2992, 0.0204, 0.0983], ["O", 0.4684, 0.659, 0.3384], ["O", 0.9454, 0.1745, 0.3492], ["Mg", 0.389, 0.0996, 0.5399], ["Mg", 0.2777, 0.353, 0.621], ["O", 0.3535, 0.484, 0.7036], ["Mg", 0.5885, 0.05, 0.4158], ["O", 0.9336, 0.3114, 0.1226], ["O", 0.3087, 0.9769, 0.759], ["O", 0.4091, 0.7988, 0.6126], ["Mg", 0.906, 0.5951, 0.6976], ["O", 0.8194, 0.9336, 0.2412], ["O", 0.1639, 0.7228, 0.1731], ["O", 0.2511, 0.0948, 0.453], ["Mg", 0.0065, 0.2202, 0.0036], ["Zn", 0.2449, 0.3588, 0.138], ["Zn", 0.0046, 0.7508, 0.4555], ["O", 0.6552, 0.859, 0.4621], ["Mg", 0.5562, 0.8756, 0.593], ["O", 0.7791, 0.2341, 0.9281], ["O", 0.6859, 0.6809, 0.9175], ["Zn", 0.7782, 0.3293, 0.644], ["O", 0.4806, 0.1767, 0.3918], ["Zn", 0.8389, 0.573, 0.3535], ["Zn", 0.5305, 0.6301, 0.1826], ["Zn", 0.6128, 0.2479, 0.9174], ["Zn", 0.2004, 0.9465, 0.3899], ["Mg", 0.2804, 0.9549, 0.9332], ["Zn", 0.0136, 0.3138, 0.2638], ["O", 0.5591, 0.4358, 0.3949], ["Zn", 0.6148, 0.7202, 0.3763], ["Zn", 0.6416, 0.5237, 0.972], ["Mg", 0.5533, 0.0259, 0.9618], ["O", 0.9576, 0.6581, 0.8469], ["O", 0.9847, 0.5788, 0.0903], ["O", 0.5503, 0.4815, 0.1095], ["Zn", 0.4077, 0.9576, 0.2104], ["Zn", 0.7764, 0.7643, 0.5404], ["O", 0.0019, 0.1273, 0.8539], ["Mg", 0.3077, 0.7037, 0.2923]]}, "run_times": ["r²SCAN and HSE06 on the channel's crystal in our DFT code (8 atoms): 8 s on 16 vCPUs (Intel Xeon).", "melt, quench and vibrations of the glass with PET-MAD, 6 runs (136 atoms): 1,378 to 4,436 s each on 4 vCPUs (AMD EPYC, Intel Xeon).", "r²SCAN relaxation of the glass in our DFT code, 6 runs (136 atoms): 295 to 636 s each on 16 vCPUs (AMD EPYC, Intel Xeon).", "levels of the glass in our DFT code, once with HSE06 and twice with dielectric-dependent PBE0, 6 runs (136 atoms): 418 to 1,185 s each on 16 vCPUs (AMD EPYC, Intel Xeon).", "melt and quench of the insulator on the channel with PET-MAD, 10 runs (308 atoms): 1,078 to 2,075 s each on 16 vCPUs (AMD EPYC, Intel Xeon).", "r²SCAN relaxation of the stack in our DFT code, 10 runs (404 atoms): 194 to 737 s each on 16 vCPUs (AMD EPYC, Intel Xeon)."]}